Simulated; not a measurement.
{"formula": "Nb6CrRh", "space_group": "I4/mmm", "property": "orbital make-up of the electronic states", "method": {"name": "r²SCAN, with Löwdin's projections of the states", "program": "our DFT code", "known_error": "In our tests on 61 crystals, our DFT code and VASP agreed within 0.05 eV on a centre and 1 point on a share nine times in ten, but another choice of orbitals often changes a share by 10 to 60% of itself, and typically moves a centre by 0.1 eV, or by 0.3 for an early metal's d and 0.7 for a metal's p."}, "notes": ["Our DFT code projects the states on free atoms' orbitals, made orthogonal by Löwdin's method, and our own script averages over energy, so counts and shares are approximate.", "A shell's centre is the mean energy of the middle 80% of its filled states, over all its element's atoms, and its marks are the means around their 10% and 90% points. Its count includes its share of the bonds, so a formally empty shell has one too.", "Energies are from the Fermi level, and states are counted down to −12 eV, or −17 for Nb 4d and Cr 3d. A shell may have gaps between its marks, so its centre is a mean and needn't be a level. Weight in a distant band can pull a mark far out, and the centre too.", "Densities of states are of both spins, and are converged to about 5%, except beside narrow peaks and in dips. Those at the Fermi level are averaged over about 0.1 eV, so beside a steep edge they take in its tail.", "The rest of the states lies in shells that aren't named, such as most elements' outer s, or in no orbital, as between the atoms. Most metals' empty p shells aren't projected on, so their neighbours' counts and shares take in part of that weight.", "The remaining notes are on the crystal's structure and ground state.", "r²SCAN puts the magnetic metals Cr, Fe and Co too low in energy beside many of their compounds, so one that has been made can seem unstable, most of all where that element is among its competing phases."], "structure": {"cell": {"a": 4.546, "c": 12.914}, "sites": [["Nb", "4e", 0, 0, 0.2471], ["Nb", "8g", 0, 0.5, 0.121], ["Cr", "2a", 0, 0, 0], ["Rh", "2b", 0, 0, 0.5]], "relaxed_in": "r²SCAN", "starting_structure": "a calculated one from the Alexandria database"}, "values": {"filled_shells": {"Nb 4d": {"electrons_per_atom": 4.2, "centre_eV": -2.1, "lower_mark_eV": -4.0, "upper_mark_eV": -0.6}, "Cr 3d": {"electrons_per_atom": 5.2, "centre_eV": -1.39, "lower_mark_eV": -3.2, "upper_mark_eV": -0.4}, "Rh 4d": {"electrons_per_atom": 8.1, "centre_eV": -3.61, "lower_mark_eV": -4.4, "upper_mark_eV": -1.7}}, "states_at_the_fermi_level_per_eV_per_atom": 0.69, "mean_states_per_eV_per_atom_in_ranges_from_the_fermi_level": {"−1.5 to 0 eV": 1.21, "−0.3 to 0 eV": 0.71, "0 to 0.3 eV": 0.8, "0 to 1.5 eV": 0.84}, "shares_at_the_fermi_level_percent": {"Nb 4d": 60, "Cr 3d": 17, "Rh 4d": 9, "the rest": 14}, "states_at_the_fermi_level_per_eV_per_atom_of_its_element": {"Nb 4d": 0.55, "Cr 3d": 0.95, "Rh 4d": 0.51}}, "ground_state": {"method": "r²SCAN", "program": "our DFT code", "energy_above_hull_meV_per_atom": 109, "magnetic_order": "none"}, "notes_on_the_results": {"notes": ["Within 1.5 eV of the Fermi level the density of states, per eV and atom and averaged over about 0.1 eV, is highest (1.76) at −1.00 eV. Within 1.5 eV of the Fermi level it is lowest (0.66) at +1.10 eV."]}, "run_times": {"this_property": ["Our DFT code, r²SCAN single point with density of states (8 atoms, 8×8×8 k-mesh, 15×15×15 k-mesh for the density of states): 20 s on 16 vCPUs (Intel Xeon)."]}}